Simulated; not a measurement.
{"formula": "Pr2(HPO3)3·H2O", "space_group": "P2_1/c", "property": "point defect", "of": {"defect": "interstitial Pr"}, "method": {"name": "HSE06 supercell at one k-point, with the atoms held where r²SCAN left them after a search in PBEsol, and corrected for its size, with the 4f electrons of Pr held in the core, as many as Pr³⁺ has", "program": "VASP 6.6.1, with our DFT code for the band gap and the permittivities, and pydefect 0.10.1 for the correction", "known_error": "This sort of defect wasn't checked systematically, but donors' levels deeper than 0.1 eV were 0.3 eV from measured ones on average, and anion vacancies' 0.5 eV; any level at which the 4f shell of Pr gains or loses an electron is missing, and so is any charge that needs one."}, "notes": ["Charges from +3 to −3 were calculated, in a supercell of 160 atoms whose images lie 12.6 Å apart. There, at one mean-value k-point, away from Γ, VASP relaxed 15 defect structures with PBEsol, and then, with r²SCAN, the best at each charge that the defect held. A relaxation stops, often at its first step in the second functional, once it is predicted to gain under 4 meV more in the first or 8 meV in the second, and that gain is counted. One that runs out of steps may have up to 50 meV left. The size correction (after Kumagai and Oba) uses a static permittivity of 6.5 to 7.5 by axis.", "Each charge's spin was chosen in PBEsol, at a k-point that splits degenerate levels, so a higher one may be the true one. Only its likeliest places were calculated, so a lower one may have been missed. Only the nearest neighbours are listed, so longer bonds may be left out.", "The remaining notes are on the crystal's structure and ground state.", "Pr is calculated as trivalent, with its 4f electrons held in the core, so their moment and levels are left out. Its PAW file is pslibrary's, regenerated with an added f projector that was set by agreement with VASP.", "The gap in r²SCAN is usually too narrow, but the 4f levels that are left out, above all Pr's and Tb's, can really lie inside a wide gap, and make the real one narrower still."], "structure": {"cell": {"a": 9.634, "b": 8.048, "c": 13.611, "beta": 113.51}, "sites": [["Pr", "4e", 0.0903, 0.2129, 0.4619], ["Pr", "4e", 0.317, 0.0791, 0.2676], ["H", "4e", 0.1439, 0.7453, 0.3339], ["H", "4e", 0.2784, 0.0713, 0.8298], ["H", "4e", 0.3053, 0.7294, 0.5213], ["H", "4e", 0.3603, 0.0307, 0.7515], ["H", "4e", 0.5026, 0.6077, 0.4794], ["P", "4e", 0.0446, 0.6159, 0.3289], ["P", "4e", 0.2678, 0.6953, 0.1001], ["P", "4e", 0.4447, 0.2489, 0.0542], ["O", "4e", 0.0571, 0.1682, 0.1142], ["O", "4e", 0.0609, 0.0885, 0.2895], ["O", "4e", 0.1398, 0.0362, 0.8797], ["O", "4e", 0.1444, 0.5641, 0.0446], ["O", "4e", 0.1924, 0.6718, 0.6435], ["O", "4e", 0.3362, 0.1894, 0.1052], ["O", "4e", 0.3447, 0.1165, 0.7973], ["O", "4e", 0.3431, 0.1557, 0.4529], ["O", "4e", 0.4115, 0.6185, 0.181], ["O", "4e", 0.4179, 0.6597, 0.8707]], "relaxed_in": "r²SCAN", "starting_structure": "a measured one from the Crystallography Open Database"}, "values": {"host_band_gap_eV": 7.43, "stable_charges": [3, 2, 1, 0, -1, -2, -3], "transition_levels": [{"charges": "+3/+2", "above_valence_band_eV": 4.1, "below_conduction_band_eV": 3.32}, {"charges": "+2/+1", "above_valence_band_eV": 4.92, "below_conduction_band_eV": 2.51}, {"charges": "+1/0", "above_valence_band_eV": 5.15, "below_conduction_band_eV": 2.27}, {"charges": "0/-1", "above_valence_band_eV": 5.16, "below_conduction_band_eV": 2.27}, {"charges": "-1/-2", "above_valence_band_eV": 5.71, "below_conduction_band_eV": 1.71}, {"charges": "-2/-3", "above_valence_band_eV": 5.74, "below_conduction_band_eV": 1.69}]}, "ground_state": {"method": "r²SCAN", "program": "our DFT code", "energy_above_hull_meV_per_atom": 29, "magnetic_order_without_4f_moments": "none"}, "notes_on_the_results": {"notes": ["VASP then ran HSE06 on seven of the defect's structures and on the perfect cell, with the atoms held. Those are the states that were stable in r²SCAN or might become so, and the hybrid hasn't tested any other charge. The valence-band top is the perfect cell's highest level, moved by r²SCAN's step from its k-point to the true top, and the gap of 7.4 eV is HSE06's by our DFT code. The 4f electrons of Pr are held in the core, so any band edge, level or trapping that they would bring is left out.", "As the Fermi level rises through the gap, the defect's charge goes from +3 to +2, then +1, then 0, then −1, then −2, then −3. (+3/+2) lies 4.10 eV above the valence-band top and 3.32 eV below the conduction-band bottom. (+2/+1) lies 4.92 eV above the valence-band top and 2.51 eV below the conduction-band bottom. (+1/0) lies 5.15 eV above the valence-band top and 2.27 eV below the conduction-band bottom. (0/−1) lies 5.16 eV above the valence-band top and 2.27 eV below the conduction-band bottom. (−1/−2) lies 5.71 eV above the valence-band top and 1.71 eV below the conduction-band bottom. (−2/−3) lies 5.74 eV above the valence-band top and 1.69 eV below the conduction-band bottom.", "Counting from the valence-band top, the study from r²SCAN's energies, in the same gap, has (+3/+2) at 4.10 eV; (+2/+1) at 5.08 eV; (+1/0) at 5.12 eV; (0/−1) at 5.18 eV; (−1/−2) at 5.47 eV; (−2/−3) at 5.73 eV.", "At a charge of +3, it has 6 O at 2.29 to 2.51 Å, and one H atom has moved 1.8 Å away from it. At a charge of +2, with one unpaired electron and 93% of the atoms' spin on two Pr, it has 6 O at 2.37 to 2.53 Å and 1 H at 2.77 Å, and one H atom has moved 1.7 Å away from it. At a charge of +1, it has 6 O at 2.35 to 2.68 Å, and one H atom has moved 1.9 Å away from it. At a charge of 0, with one unpaired electron and 69% of the atoms' spin on one Pr, it has 5 H at 2.10 to 2.95 Å, 2 O at 2.39 to 2.54 Å and 3 P at 2.66 to 3.00 Å, and 2 H atoms have moved 1.5 to 1.6 Å off their sites. At a charge of −1, it has 4 H at 2.09 to 2.57 Å, 1 O at 2.35 Å and 2 P at 2.63 to 2.74 Å, and 2 H atoms have moved 1.3 to 1.5 Å off their sites.", "The charges +1, 0 and −2 are stable by 0.12 eV at most, which is within this method's error, so they may not all be stable. HSE06 often makes so wide a gap too narrow, by a few tenths of an eV or, in the widest, by over 2 eV, so levels may lie further from one edge or both than is given, and one just inside the true gap may be missed."]}, "run_times": {"this_property": ["Our DFT code, r²SCAN single point (80 atoms, 12 k-points): 16 s on 16 vCPUs (Intel Xeon).", "Our DFT code, HSE06 single point with band energies (80 atoms, 9 k-points, bands at 2 k-points): 4.7 min on 32 vCPUs (Intel Xeon).", "Our DFT code, r²SCAN single point with band energies (80 atoms, 24 k-points, bands at 4 k-points): 43 s on 16 vCPUs (Intel Xeon).", "Our DFT code, r²SCAN DFPT Γ-point phonons, permittivity and Born charges with their ground state (80 atoms, 12 k-points): 75 min on 16 vCPUs (AMD EPYC).", "pydefect, finite-size charge corrections, 28 runs: 2 to 4 s each on 4 vCPUs (AMD EPYC), summing to 78 s.", "Its runs, timed or not, include those on the perfect crystal, and the semilocal search for the defect's structures."]}}